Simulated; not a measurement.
{"formula": "Ca2MgRh5Si2", "space_group": "P4/mbm", "property": "relaxed structure and formation energy", "method": {"name": "r²SCAN", "program": "dft", "known_error": "On alloys and other crystals with few anions or none in our tests, it missed measured formation enthalpies by 0.05 eV per atom and volumes by 1.5% on average. Its competing phases and elements may have used any of our builds. Put on one zero, their energies agreed within 0.13 meV per atom in nine of ten, but about one magnetic run in fifty ended in another state."}, "notes": ["A learned potential took the relaxation's first steps, and DFT finished it. No distortion of lower symmetry was looked for, except any that an order of spins or orbitals brings, so the crystal may be unstable against one.", "The hull is built from a list of measured and predicted phases of these elements, in the same method. Most of those were relaxed by a learned potential and then loosely by DFT, which in a few left the potential's cell as it was.", "In our tests the cohesive energies of 22 transition metals missed by 0.4 eV per atom on average, and a compound carries its elements' errors in proportion.", "The states at the Fermi level are averaged over about 0.1 eV.", "A label such as Rh1 counts that element's sites, in the structure's order.", "The formation energy is relative to fcc Ca, hcp Mg, fcc Rh and diamond Si.", "Our list of phases has no other structure of this formula, so none was compared."], "structure": {"cell": {"a": 10.019, "c": 3.249}, "sites": [["Ca", "4g", 0.1737, 0.6737, 0], ["Mg", "2a", 0, 0, 0], ["Rh", "2c", 0, 0.5, 0.5], ["Rh", "8j", 0.0685, 0.2153, 0.5], ["Si", "4g", 0.3738, 0.8738, 0]], "relaxed_in": "r²SCAN", "before_relaxation": {"source": "a calculated one from the Alexandria database", "space_group": "P4/mbm", "cell": {"a": 10.085, "c": 3.275}, "sites": [["Ca", "4g", 0.1735, 0.6735, 0], ["Mg", "2a", 0, 0, 0], ["Rh", "2c", 0, 0.5, 0.5], ["Rh", "8j", 0.0683, 0.2141, 0.5], ["Si", "4g", 0.373, 0.873, 0]]}}, "values": {"formation_energy_eV_per_atom": -0.792, "energy_above_hull_meV_per_atom": 5, "cohesive_energy_eV_per_atom": 5.03, "band_gap_eV": 0.0, "states_at_fermi_level_per_eV_per_atom": 0.37, "unenhanced_sommerfeld_coefficient_mJ_per_K2_per_mol_of_atoms": 0.87, "density_g_per_cm3": 6.88, "volume_Å3_per_atom": 16.31, "magnetic_order": "none", "dimensions_of_bonding": 3, "is_polar": false, "nearest_neighbours_Å": {"Rh–Si": 2.34, "Mg–Rh": 2.79, "Ca–Si": 2.83}, "neighbours": {"Ca": "3 Si (1 at 2.83 and 2 at 3.04 Å), 10 Rh (2 at 2.95, 4 at 3.08 and 4 at 3.13 Å) and 2 Ca at 3.25 Å", "Mg": "8 Rh at 2.79 Å [cube]", "Rh1": "4 Si at 2.42 Å, 4 Rh at 2.93 Å and 4 Ca at 2.95 Å", "Rh2": "2 Si at 2.34 Å (88° apart), 2 Mg at 2.79 Å, 2 Rh at 2.93 and 3.06 Å and 4 Ca (2 at 3.08 and 2 at 3.13 Å)", "Si": "6 Rh (4 at 2.34 and 2 at 2.42 Å) and 3 Ca (1 at 2.83 and 2 at 3.04 Å)"}, "shortest_distances_of_other_pairs_Å": {"Mg–Mg": 3.25, "Si–Si": 3.25, "Ca–Mg": 3.7, "Mg–Si": 3.95}, "lowest_mixture_of_other_formulas": [{"formula": "CaRh2Si", "space_group": "P6_3/mmc", "share_of_atoms": 0.4, "formation_energy_eV_per_atom": -0.865, "structure_is_from": "OQMD"}, {"formula": "Ca2Rh3Si", "space_group": "R-3m", "share_of_atoms": 0.3, "formation_energy_eV_per_atom": -0.736, "structure_is_from": "OQMD"}, {"formula": "Mg2Rh3Si", "space_group": "Cmmm", "share_of_atoms": 0.3, "formation_energy_eV_per_atom": -0.768, "structure_is_from": "Alexandria"}], "energy_above_that_mixture_meV_per_atom": 5}, "notes_on_the_results": {"notes": ["The relaxed crystal is itself among the listed phases, one from Alexandria.", "No lower state came from starting with parallel spins."]}, "run_times": {"relaxation_and_ground_state": ["The learned potential PET-MAD, first guess at the structure, which DFT may not use (20 atoms): 11 s on 4 vCPUs (AMD EPYC).", "r²SCAN single point, 2 runs (20 atoms): 12 s (108 k-points, light settings) and 31 s (32 k-points, spin-polarised) on 4 vCPUs (AMD EPYC).", "r²SCAN single point, 3 runs (20 atoms): from 14 s to 22 s (both of those: 108 k-points, spin-polarised, light settings) on 16 vCPUs, summing to 52 s.", "r²SCAN relaxation, 2 runs (20 atoms, 5 steps): 18 s (288 k-points) and 19 s (112 k-points) on 16 vCPUs.", "r²SCAN single point with band energies (20 atoms, 144 k-points, bands at 84 k-points): 20 s on 16 vCPUs (Intel Xeon).", "Together these used 33 vCPU-minutes."]}}